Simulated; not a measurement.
{"formula": "Sr2NiWO6", "space_group": "I4/m", "property": "surface energy and band edges", "of": {"face": "(0 0 1)", "termination": "half a plane of Sr2O2, with NiWO4 at 1.96 Å beneath it as cut"}, "method": {"name": "r²SCAN+U (U = 2.4 eV on Ni and 3 eV on W) on a slab, with HSE06 for the band edges that are marked so", "program": "dft", "known_error": "Magnets with a gap are untested, and on ten faces of other crystals ionisation energies were on average 0.8 eV too low in r²SCAN and 0.4 eV off in HSE06, and up to 1.7 and 1.1 too low. No slab in those tests had a U."}, "notes": ["The slab was started in the crystal's magnetic order, and no other was tried at the face.", "The band edges are the crystal's own, and leave out the face's states in the gap.", "The moments are sizes, for each element's outermost atoms, however deep those lie. Each is within a sphere whose radius is about 0.4 of its atom's shortest bond, so a change in that bond at the face changes the value by that alone.", "The cut leaves half of one plane on each side, and a face that ends in a whole plane can have very different values.", "The cut breaks 38.9 Sr–O (2.60 to 3.01 Å) and 6.5 Ni–O (2.06 Å) bonds per nm², for the two new faces together.", "With a U, the d or f electrons at a face may have several states, and no other was sought.", "The slab is bare and stoichiometric. A learned potential (PET-OMat) chose its cut and starting positions, from which r²SCAN+U relaxed it, with its middle held. A reconstruction may have been missed.", "The values leave out spin–orbit coupling.", "The remaining notes are on the crystal's structure and ground state.", "In our tests on oxides of divalent Mn or Ni, the gap in r²SCAN with a U was mostly too narrow, by up to 1.8 eV.", "r²SCAN+U can choose the wrong magnetic order, or give one to a crystal that really has none."], "caution": "Some of these results are doubtful; see the notes after them.", "values": {"surface_energy_J_per_m2": 1.39, "ionisation_energy_eV": 3.98, "electron_affinity_eV": 0.48, "ionisation_energy_hse06_eV": 4.56, "electron_affinity_hse06_eV": 0.21, "gap_at_face_eV": 2.79, "empty_surface_states_below_conduction_bottom_eV": 0.71, "tensile_surface_stress_averaged_over_directions_N_per_m": 0.8, "outer_atoms_move_out_from_slab_middle_A": {"O": 0.01, "Sr": -0.37}, "moment_within_spheres_of_topmost_atoms_μB": {"Ni": 1.64}, "their_moment_within_spheres_in_the_crystal_μB": {"Ni": 1.71}}, "structure": {"cell": {"a": 5.555, "c": 7.967}, "sites": [["Sr", "4d", 0, 0.5, 0.25], ["Ni", "2a", 0, 0, 0], ["W", "2b", 0, 0, 0.5], ["O", "4e", 0, 0, 0.2591], ["O", "8h", 0.2221, 0.2961, 0]], "relaxed_in": "r²SCAN+U (U = 2.4 eV on Ni and 3 eV on W)", "starting_structure": "a measured one from the Crystallography Open Database", "slab": {"atoms": 100, "thickness_A": 19.9, "surface_cell": {"a": 5.56, "b": 11.11, "gamma": 90.0}}}, "ground_state": {"method": "r²SCAN+U", "program": "dft", "energy_above_hull_meV_per_atom": 0, "magnetic_order": "antiferromagnetic"}, "notes_on_the_results": {"notes": ["The lowest of the face's empty states lies only 1.19 eV under the vacuum level, and so may reach well outside the face.", "The surface stress isn't converged with thickness: a thinner slab gives 0.4 N/m.", "Another cut of this face gives 1.33 J/m², as the mean of its two sides."]}, "run_times": {"this_property": ["The learned potential PET-OMat, first guess at the structure, which DFT may not use (20 atoms): 10 s on 4 vCPUs (AMD EPYC).", "The learned potential PET-OMat, screening and relaxations of candidate slabs, 4 runs: from 78 s (at most 96 atoms, 1 face) to 5.3 min (at most 96 atoms, 11 faces) on 16 vCPUs (AMD EPYC), summing to 12 min.", "r²SCAN+U relaxation in a fixed cell (80 atoms, 4 k-points, spin-polarised, cell with vacuum, 7 steps): 7 s on one H100 GPU.", "r²SCAN+U relaxation in a fixed cell, 2 runs (6 k-points, spin-polarised, cell with vacuum): 84 s (60 atoms, 6 steps) and 86 s (80 atoms, 7 steps) on 16 vCPUs (AMD EPYC).", "r²SCAN+U single point, 2 runs (80 atoms, spin-polarised, cell with vacuum): 5 s (9 k-points) and 6 s (12 k-points) on one H100 GPU.", "r²SCAN+U single point (20 atoms, 81 k-points, spin-polarised): 10 s on 16 vCPUs (AMD EPYC).", "r²SCAN+U single point, 3 runs (spin-polarised): from 40 s (20 atoms, 56 k-points) to 10 min (60 atoms, 8 k-points, cell with vacuum) on 4 vCPUs, summing to 12 min.", "r²SCAN+U relaxation in a fixed cell, 5 runs (spin-polarised, cell with vacuum): from 45 s (60 atoms, 6 k-points, 7 steps) to 5.4 min (120 atoms, 4 k-points, 8 steps) on 16 vCPUs, summing to 14 min.", "r²SCAN+U single point, 10 runs (spin-polarised, cell with vacuum): from 28 s (60 atoms, 6 k-points) to 6.0 min (120 atoms, 12 k-points) on 16 vCPUs, summing to 20 min.", "r²SCAN+U single point with band energies, 5 runs (spin-polarised): from 14 s (20 atoms, 32 k-points, bands at 1 k-point) to 11 min (100 atoms, 8 k-points, bands at 22 k-points, cell with vacuum) on 16 vCPUs, summing to 23 min.", "r²SCAN+U single point with band energies (20 atoms, 24 k-points, bands at 1 k-point, spin-polarised): 39 s on 4 vCPUs (Intel Xeon).", "HSE06 single point with band energies (20 atoms, 24 k-points, bands at 2 k-points, spin-polarised): 66 s on 16 vCPUs (AMD EPYC).", "HSE06 single point, 4 runs (spin-polarised, cell with vacuum): from 3.0 min to 8.1 min (both of those: 60 atoms, 6 k-points) on 16 vCPUs, summing to 20 min.", "Together these used 26 vCPU-hours and 17 s of an H100.", "These runs were for 4 cuts of its faces together."]}}